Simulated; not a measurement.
{"material": "amorphous SiO₂/largely crystalline HfO₂ with an oxide layer of 75% Y and 25% Eu", "family": "dipole layers between amorphous silica and largely crystalline hafnia", "design": {"dopant": "Y", "codopant": "Eu", "share": 25}, "added_cations_1e14_per_cm2": {"Eu": 1.81, "Y": 5.44}, "method": "Learned potentials made this structure. NEP89 quenched the two films, and PET-MAD relaxed them, and then, with every mass set to 25 u, melted the middle of the stack at 5000 K, held it at 3200 K for 4.5 ps, cooled it to 1400 K in 9 ps and then to 100 K, and relaxed it. r²SCAN in VASP at 420 eV (PAW, Γ point, dipole correction) then relaxed it for up to 12 steps, towards 0.12 eV/Å. Atoms tagged 0 stayed where the potentials put them, and those tagged 2 moved as one body. A threshold shift is the vacuum step of a blank, which is the same stack with a layer of HfO₂, less this stack's. The learned potential is poor for open 4f shells, so it melted Y in place of Eu, and only the DFT relaxation tells the two apart. There Eu is trivalent, with its 4f electrons held in the core, so their levels are left out of the gap. Our DFT code has no PAW file of Eu, Gd or Yb with 4f in the core, so VASP calculated these cells. The undoped ones are our DFT code's.", "check_against_measurements": "This method missed its check: for six elements, differences between mean shifts were 0.32 V off, where 0.25 was allowed and predicting no change gives 0.44. That supports a large change's direction, and not its size. The other quantities are unchecked. No measured shift was compared for Eu. Measured with Y alone, in other stacks: −0.14 V for 0.1 nm of its oxide, and −0.22 V for 0.7 nm (Zheng et al., IEEE Transactions on Electron Devices, 2022).", "limits": "There is no silicon channel, gate metal or fixed charge, and the layer was put at the interface by hand. The potentials have no explicit long-range electrostatics. PET-MAD's energies favour large dipoles more than r²SCAN's do, so it probably exaggerates differences between layers. The slab's free faces can set its gap. The melt's height is fixed by an assumed volume for each oxide, which the added thickness mostly repeats.", "note": "This is one small glass. Its step scatters from glass to glass by 0.6 to 1.2 V, depending on the layer, so only the mean of many is a prediction. A state's shares are of its weight inside VASP's PAW spheres, and another division would give other shares.", "zero_of_the_shifts": "The blank only adds HfO₂ to HfO₂, which should shift nothing, yet its vacuum step lies 0.26 ± 0.05 V from that of the stack with no layer, for an unknown cause. So the zero of these shifts is unsure by about that much, and those from the blank were mostly more negative than the measured ones.", "threshold_shift_of_all_cells_V": {"mean": -0.601, "standard_error": 0.073, "cells": 128, "mean_from_the_stack_with_no_layer": -0.336}, "r2SCAN": {"vacuum_step_hafnia_less_silica_eV": -1.531, "slab_gap_eV": 4.191, "highest_filled_state_shares": {"O": 0.95, "Si": 0.0, "Hf": 0.0, "Y": 0.03, "Eu": 0.02}, "lowest_empty_state_shares": {"O": 0.16, "Si": 0.0, "Hf": 0.79, "Y": 0.04, "Eu": 0.01}, "threshold_shift_V": 0.192, "largest_force_left_eV_per_angstrom": 0.136, "dopants": {"Eu": {"effective_coordination_number": 5.11, "oxygen_bond_angstrom": 2.319, "share_of_its_oxygens_on_Si": 0.33, "share_of_its_oxygens_on_Hf": 0.56}, "Y": {"effective_coordination_number": 5.5, "oxygen_bond_angstrom": 2.288, "share_of_its_oxygens_on_Si": 0.48, "share_of_its_oxygens_on_Hf": 0.63}}, "Si_O_Si_bridges": 41, "oxygens_on_one_Si": 14, "O_O_bonds": 0}, "structure_from_the_learned_potentials": {"cell_angstrom": [10.5, 10.5, 30.0], "elements": "O Si O O O O Si O O O Si O O O Si O O Si O Si O Si O O O Si O Si Si O Si Si O O O O Si O O O O O Si O O O O O Si Si Si Si O O O O O O O O Si O O Si Si Si O O Si O Si O Hf O O O Hf Hf Hf O O O Hf Hf O O O Hf Hf O O Hf O O O O Hf O O Hf Hf Hf O O O O O O Hf O Hf O O O O O Hf O Hf Hf O Hf O Hf O O O O O O Hf O Hf O O O O O Hf Hf O O O O O O O O Y O O O O Eu Y Y O O Y Y Y O Eu O", "tags": "10101111011001011011101010001011110111000010000100101010010000010110110022222221112212211212111112211222112221112121212121212121221122121211121111111111111111111111", "positions_angstrom": [[5.051, 0.783, 13.644], [9.276, 6.598, 9.112], [1.34, 0.001, 10.69], [2.996, 5.014, 5.395], [9.003, 4.395, 12.353], [7.693, 4.378, 16.205], [9.383, 0.612, 13.833], [0.284, 0.633, 12.974], [1.563, 6.036, 7.126], [8.915, 6.382, 10.683], [0.275, 1.024, 11.387], [9.256, 2.443, 7.68], [2.486, 1.594, 9.12], [0.31, 6.011, 16.675], [8.118, 1.306, 7.569], [9.229, 0.886, 10.81], [3.938, 6.429, 11.952], [5.619, 5.34, 8.666], [7.351, 2.66, 11.327], [2.833, 0.383, 10.141], [10.098, 6.607, 13.216], [3.418, 9.474, 7.649], [6.469, 1.659, 17.718], [8.483, 7.932, 8.594], [4.618, 9.028, 12.208], [4.455, 5.193, 6.098], [5.246, 6.572, 5.736], [1.819, 4.564, 6.463], [5.051, 0.09, 12.16], [4.248, 5.209, 7.756], [4.354, 7.544, 17.259], [1.29, 3.887, 10.432], [9.531, 7.601, 18.519], [2.835, 4.366, 10.346], [0.328, 7.123, 9.059], [0.655, 5.149, 11.231], [6.566, 3.626, 15.204], [3.014, 1.127, 15.68], [0.644, 3.569, 8.967], [4.739, 2.2, 7.812], [10.146, 8.079, 6.684], [4.772, 8.794, 7.073], [9.793, 5.713, 11.907], [6.522, 4.073, 8.147], [7.016, 1.912, 6.535], [3.622, 9.763, 9.252], [6.17, 6.789, 8.194], [6.472, 0.247, 11.308], [5.922, 2.996, 7.056], [5.887, 7.631, 6.821], [7.598, 1.219, 10.603], [8.675, 8.676, 7.168], [3.816, 0.845, 11.353], [8.685, 10.321, 7.217], [0.935, 2.532, 11.307], [0.257, 4.085, 6.36], [2.465, 3.141, 6.984], [9.803, 0.595, 15.435], [2.119, 8.528, 7.502], [7.323, 1.287, 8.983], [10.026, 3.853, 7.813], [3.101, 0.407, 6.916], [5.366, 3.873, 5.796], [4.083, 4.958, 11.269], [0.922, 7.451, 7.565], [7.957, 3.258, 12.703], [4.278, 3.838, 12.388], [9.201, 5.213, 8.213], [4.27, 7.634, 13.036], [5.328, 5.169, 10.222], [3.167, 1.871, 7.664], [7.318, 8.254, 6.33], [9.699, 2.371, 23.075], [8.344, 9.375, 24.536], [3.094, 5.871, 24.546], [8.344, 5.87, 24.537], [9.712, 5.87, 23.069], [7.043, 4.118, 24.175], [9.712, 9.372, 23.067], [9.371, 3.836, 18.476], [4.303, 9.417, 20.948], [5.197, 6.164, 17.17], [1.797, 7.62, 24.176], [7.049, 7.621, 24.167], [6.446, 7.714, 20.229], [8.286, 0.635, 22.585], [5.894, 2.373, 24.604], [5.538, 2.226, 19.347], [8.432, 7.613, 20.287], [3.036, 4.113, 22.594], [8.764, 2.092, 13.493], [1.789, 0.623, 24.183], [1.68, 0.864, 18.474], [0.4, 2.424, 16.82], [4.215, 5.763, 20.964], [7.404, 9.828, 15.999], [5.638, 9.428, 19.315], [0.642, 2.371, 24.605], [5.565, 4.119, 22.791], [8.567, 4.221, 20.333], [2.911, 4.066, 20.34], [4.46, 5.871, 23.073], [0.316, 4.118, 22.792], [5.904, 5.876, 24.595], [4.973, 3.66, 15.563], [9.438, 2.352, 20.724], [3.048, 7.623, 22.591], [5.564, 0.625, 22.791], [4.448, 2.372, 23.082], [4.169, 2.379, 20.923], [2.768, 0.504, 20.276], [1.698, 2.338, 20.566], [5.905, 9.37, 24.597], [6.547, 0.634, 20.281], [5.575, 7.623, 22.779], [4.378, 3.943, 18.825], [7.042, 0.624, 24.174], [6.701, 3.721, 20.102], [4.459, 9.373, 23.075], [1.27, 0.68, 16.487], [3.085, 2.374, 24.564], [3.04, 7.598, 20.596], [8.286, 4.112, 22.587], [0.509, 2.526, 18.873], [0.652, 5.875, 24.599], [4.287, 0.536, 18.939], [3.093, 9.374, 24.547], [7.715, 9.378, 18.89], [0.316, 0.625, 22.792], [3.035, 0.635, 22.596], [8.924, 5.789, 17.229], [8.435, 7.439, 16.194], [1.791, 4.118, 24.182], [8.336, 2.373, 24.554], [1.886, 6.204, 19.86], [0.326, 7.622, 22.782], [6.968, 2.064, 15.315], [8.299, 7.623, 22.582], [8.515, 0.487, 20.272], [8.888, 9.258, 17.187], [9.407, 9.335, 20.933], [0.652, 9.368, 24.598], [1.871, 3.95, 18.561], [9.437, 5.924, 20.982], [5.057, 9.0, 17.1], [7.855, 5.83, 19.024], [9.337, 0.837, 18.427], [1.893, 9.116, 19.954], [8.576, 2.179, 16.773], [5.632, 7.441, 13.921], [2.88, 7.079, 16.731], [2.394, 4.464, 14.905], [6.866, 4.009, 13.659], [1.402, 6.393, 14.58], [5.711, 5.733, 19.322], [7.56, 8.199, 14.319], [2.924, 7.707, 13.931], [0.472, 9.287, 16.908], [3.546, 2.738, 13.959], [3.332, 4.641, 16.839], [5.484, 0.531, 15.919], [4.221, 7.692, 18.932], [1.149, 7.562, 18.14], [8.488, 9.863, 13.431]]}, "structure_after_r2SCAN": {"cell_angstrom": [10.5, 10.5, 30.0], "elements": "O Si O O O O Si O O O Si O O O Si O O Si O Si O Si O O O Si O Si Si O Si Si O O O O Si O O O O O Si O O O O O Si Si Si Si O O O O O O O O Si O O Si Si Si O O Si O Si O Hf O O O Hf Hf Hf O O O Hf Hf O O O Hf Hf O O Hf O O O O Hf O O Hf Hf Hf O O O O O O Hf O Hf O O O O O Hf O Hf Hf O Hf O Hf O O O O O O Hf O Hf O O O O O Hf Hf O O O O O O O O Y O O O O Eu Y Y O O Y Y Y O Eu O", "tags": "10101111011001011011101010001011110111000010000100101010010000010110110022222221112212211212111112211222112221112121212121212121221122121211121111111111111111111111", "positions_angstrom": [[5.047, 0.389, 13.482], [9.276, 6.598, 9.112], [1.247, -0.114, 10.49], [2.996, 5.014, 5.395], [8.842, 4.188, 12.17], [7.561, 3.797, 16.177], [9.314, 0.307, 13.639], [0.234, 0.344, 12.805], [1.563, 6.036, 7.126], [8.883, 6.312, 10.656], [0.187, 0.853, 11.262], [9.256, 2.443, 7.68], [2.486, 1.594, 9.12], [0.24, 5.427, 16.381], [8.118, 1.306, 7.569], [9.142, 0.713, 10.728], [3.794, 6.134, 12.036], [5.619, 5.34, 8.666], [7.194, 2.356, 11.4], [2.758, 0.335, 10.097], [9.806, 6.433, 13.209], [3.418, 9.474, 7.649], [6.395, 0.973, 17.459], [8.483, 7.932, 8.594], [4.47, 8.747, 11.942], [4.455, 5.193, 6.098], [5.246, 6.572, 5.736], [1.819, 4.564, 6.463], [4.977, -0.219, 11.983], [4.248, 5.209, 7.756], [4.302, 6.903, 16.931], [1.239, 3.77, 10.463], [9.453, 6.952, 18.266], [2.782, 4.22, 10.378], [0.328, 7.123, 9.059], [0.605, 5.001, 11.358], [6.455, 3.11, 15.125], [2.9, 0.65, 15.416], [0.644, 3.569, 8.967], [4.739, 2.2, 7.812], [10.146, 8.079, 6.684], [4.772, 8.794, 7.073], [9.651, 5.535, 11.875], [6.522, 4.073, 8.147], [7.016, 1.912, 6.535], [3.622, 9.763, 9.252], [6.17, 6.789, 8.194], [6.345, -0.034, 11.074], [5.922, 2.996, 7.056], [5.887, 7.631, 6.821], [7.506, 1.01, 10.565], [8.675, 8.676, 7.168], [3.685, 0.689, 11.394], [8.685, 10.321, 7.217], [0.842, 2.372, 11.252], [0.257, 4.085, 6.36], [2.465, 3.141, 6.984], [9.753, 0.11, 15.201], [2.119, 8.528, 7.502], [7.323, 1.287, 8.983], [10.026, 3.853, 7.813], [3.101, 0.407, 6.916], [5.366, 3.873, 5.796], [4.08, 4.734, 11.26], [0.922, 7.451, 7.565], [7.905, 3.007, 12.686], [4.356, 3.544, 12.272], [9.201, 5.213, 8.213], [4.226, 7.447, 12.937], [5.279, 5.137, 10.213], [3.167, 1.871, 7.664], [7.318, 8.254, 6.33], [9.6, 1.659, 22.77], [8.245, 8.663, 24.23], [2.994, 5.159, 24.24], [8.244, 5.159, 24.232], [9.612, 5.158, 22.763], [6.943, 3.407, 23.869], [9.612, 8.66, 22.761], [9.322, 3.158, 18.254], [4.24, 8.716, 20.66], [5.114, 5.506, 16.86], [1.698, 6.909, 23.87], [6.95, 6.91, 23.861], [6.333, 7.023, 19.916], [8.186, -0.077, 22.28], [5.795, 1.661, 24.298], [5.433, 1.547, 19.059], [8.314, 6.915, 20.02], [2.936, 3.402, 22.289], [8.824, 1.883, 13.433], [1.69, -0.089, 23.877], [1.596, 0.176, 18.211], [0.358, 1.819, 16.615], [4.159, 5.07, 20.668], [7.434, 9.29, 15.742], [5.548, 8.761, 19.024], [0.542, 1.659, 24.3], [5.465, 3.407, 22.485], [8.478, 3.53, 20.049], [2.837, 3.389, 20.062], [4.36, 5.16, 22.768], [0.216, 3.407, 22.487], [5.804, 5.164, 24.29], [4.853, 3.061, 15.4], [9.341, 1.648, 20.462], [2.949, 6.912, 22.286], [5.464, -0.087, 22.485], [4.348, 1.661, 22.777], [4.094, 1.675, 20.641], [2.692, -0.173, 19.999], [1.629, 1.648, 20.313], [5.806, 8.658, 24.291], [6.447, -0.035, 19.993], [5.475, 6.911, 22.474], [4.273, 3.249, 18.541], [6.943, -0.088, 23.869], [6.624, 3.026, 19.769], [4.36, 8.661, 22.769], [1.196, 0.097, 16.208], [2.986, 1.662, 24.258], [3.006, 6.904, 20.307], [8.187, 3.4, 22.281], [0.432, 1.831, 18.647], [0.553, 5.163, 24.294], [4.197, -0.147, 18.665], [2.994, 8.662, 24.242], [7.614, 8.702, 18.645], [0.216, -0.086, 22.486], [2.935, -0.077, 22.291], [8.87, 5.253, 16.986], [8.32, 6.861, 15.964], [1.692, 3.406, 23.876], [8.237, 1.661, 24.249], [1.84, 5.515, 19.608], [0.227, 6.91, 22.477], [6.904, 1.555, 15.09], [8.2, 6.912, 22.276], [8.402, -0.203, 20.013], [8.81, 8.658, 16.982], [9.295, 8.638, 20.65], [0.552, 8.657, 24.293], [1.767, 3.28, 18.342], [9.346, 5.231, 20.705], [5.02, 8.36, 16.829], [7.787, 5.176, 18.782], [9.25, 0.152, 18.179], [1.834, 8.443, 19.74], [8.51, 1.59, 16.565], [5.654, 7.317, 13.71], [2.818, 6.431, 16.393], [2.353, 3.983, 14.59], [6.842, 3.727, 13.674], [1.464, 6.001, 14.312], [5.634, 5.03, 18.978], [7.721, 7.757, 13.98], [2.927, 7.598, 13.89], [0.36, 8.683, 16.591], [3.508, 2.235, 13.662], [3.145, 3.988, 16.584], [5.478, -0.086, 15.647], [4.095, 7.035, 18.595], [1.115, 6.985, 17.886], [8.359, 9.633, 13.143]]}, "run_times": ["melt and quench of 2 cells with the learned potential PET-MAD, 64 runs (164 atoms): 2,312 to 5,777 s each on 4 vCPUs (AMD EPYC, Intel Xeon).", "r²SCAN relaxation in VASP, 128 runs (164 atoms): 1,114 to 4,416 s each on 16 vCPUs (AMD EPYC, Intel Xeon).", "HSE06 single point in VASP, 4 runs (164 atoms): 1,417 to 2,151 s each on 16 vCPUs (AMD EPYC)."]}